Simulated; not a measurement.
{"formula": "CHF2KO4S2", "space_group": "P2_1/c", "property": "infrared spectrum", "method": {"name": "r²SCAN+rVV10, from the harmonic vibrations at Γ and the Born charges, with the response to a field in r²SCAN", "program": "dft", "known_error": "In our tests of r²SCAN on 200 measured infrared and Raman lines of 41 crystals, half of the frequencies were within 1.6% and nine in ten within 7%, soft ones worst, but no intensity was compared with a measurement."}, "notes": ["By symmetry, the optical modes are 33Ag + 33Bg, seen in Raman spectra alone; and 32Au + 31Bu, seen in infrared spectra alone.", "Only a few kinds of bond are examined in naming a mode's motion, so it may also stretch others.", "The lines are at their harmonic, transverse frequencies. Stability away from Γ wasn't calculated. Intensities are areas, averaged over directions and for a mole of the formula as it's written. A relative one has the largest as 100, and is null where symmetry forbids the line. Brackets give the direction of the field that is absorbed. Only the main shares of the kinetic energy are given.", "Harmonic stretches of bonds to H lie several per cent above the real ones.", "The remaining notes are on the crystal's structure and ground state.", "The gap in r²SCAN+rVV10 is typically 20 to 30% too narrow, by our tests."], "caution": "The crystal's structure or ground state is in some doubt; see the notes after the results.", "values": {"infrared_active_lines": 63, "strongest_line_cm-1": 1363, "its_intensity_km_per_mol": 837, "total_intensity_km_per_mol": 4397, "highest_polar_longitudinal_frequency_cm-1": 3189, "lines": [{"frequency_cm-1": 37, "symmetry": "Ag", "relative_intensity": null, "raman_active": true, "kinetic_energy": "O 38%, S 29%, K 22%", "motion": "shifts CHS₂O₄F₂ groups"}, {"frequency_cm-1": 41, "symmetry": "Au (∥ b)", "relative_intensity": 0, "raman_active": false, "kinetic_energy": "O 31%, S 31%, F 26%", "motion": "shifts CHS₂O₄F₂ groups"}, {"frequency_cm-1": 48, "symmetry": "Ag", "relative_intensity": null, "raman_active": true, "kinetic_energy": "O 45%, K 25%, S 22%"}, {"frequency_cm-1": 49, "symmetry": "Bu (⊥ b)", "relative_intensity": 0, "raman_active": false, "kinetic_energy": "O 42%, F 36%", "motion": "turns CHS₂O₄F₂ groups"}, {"frequency_cm-1": 53, "symmetry": "Au (∥ b)", "relative_intensity": 0, "raman_active": false, "kinetic_energy": "O 34%, S 31%, F 27%", "motion": "shifts CHS₂O₄F₂ groups"}, {"frequency_cm-1": 58, "symmetry": "Bg", "relative_intensity": null, "raman_active": true, "kinetic_energy": "O 64%, S 26%", "motion": "shifts CHS₂O₄F₂ groups"}, {"frequency_cm-1": 62, "symmetry": "Au (∥ b)", "relative_intensity": 0, "raman_active": false, "kinetic_energy": "O 51%, F 26%, S 16%", "motion": "turns CHS₂O₄F₂ groups"}, {"frequency_cm-1": 66, "symmetry": "Bg", "relative_intensity": null, "raman_active": true, "kinetic_energy": "O 35%, F 26%, S 25%", "motion": "shifts CHS₂O₄F₂ groups"}, {"frequency_cm-1": 68, "symmetry": "Bu (⊥ b)", "relative_intensity": 0, "raman_active": false, "kinetic_energy": "O 67%, S 21%", "motion": "turns CHS₂O₄F₂ groups"}, {"frequency_cm-1": 69, "symmetry": "Ag", "relative_intensity": null, "raman_active": true, "kinetic_energy": "O 48%, S 22%, F 17%"}, {"frequency_cm-1": 72, "symmetry": "Bg", "relative_intensity": null, "raman_active": true, "kinetic_energy": "O 41%, F 35%"}, {"frequency_cm-1": 72, "symmetry": "Au (∥ b)", "relative_intensity": 0, "raman_active": false, "kinetic_energy": "O 46%, F 33%", "motion": "turns CHS₂O₄F₂ groups"}, {"frequency_cm-1": 75, "symmetry": "Ag", "relative_intensity": null, "raman_active": true, "kinetic_energy": "F 38%, O 37%, S 18%", "motion": "turns CHS₂O₄F₂ groups"}, {"frequency_cm-1": 77, "symmetry": "Bg", "relative_intensity": null, "raman_active": true, "kinetic_energy": "O 38%, S 29%", "motion": "shifts CHS₂O₄F₂ groups"}, {"frequency_cm-1": 79, "symmetry": "Bu (⊥ b)", "relative_intensity": 0, "raman_active": false, "kinetic_energy": "F 54%, O 34%", "motion": "bends CHS₂O₄F₂ groups"}, {"frequency_cm-1": 80, "symmetry": "Bu (⊥ b)", "relative_intensity": 0, "raman_active": false, "kinetic_energy": "O 33%, F 33%, S 24%"}, {"frequency_cm-1": 83, "symmetry": "Bg", "relative_intensity": null, "raman_active": true, "kinetic_energy": "O 51%, S 21%", "motion": "turns CHS₂O₄F₂ groups"}, {"frequency_cm-1": 84, "symmetry": "Au (∥ b)", "relative_intensity": 0, "raman_active": false, "kinetic_energy": "O 49%, F 38%", "motion": "turns CHS₂O₄F₂ groups"}, {"frequency_cm-1": 85, "symmetry": "Ag", "relative_intensity": null, "raman_active": true, "kinetic_energy": "O 45%, F 32%", "motion": "turns CHS₂O₄F₂ groups"}, {"frequency_cm-1": 89, "symmetry": "Ag", "relative_intensity": null, "raman_active": true, "kinetic_energy": "O 36%, F 35%, K 19%", "motion": "bends CHS₂O₄F₂ groups"}, {"frequency_cm-1": 97, "symmetry": "Au (∥ b)", "relative_intensity": 0, "raman_active": false, "kinetic_energy": "K 41%, F 36%"}, {"frequency_cm-1": 104, "symmetry": "Bg", "relative_intensity": null, "raman_active": true, "kinetic_energy": "F 49%, O 31%"}, {"frequency_cm-1": 105, "symmetry": "Bu (⊥ b)", "relative_intensity": 0, "raman_active": false, "kinetic_energy": "F 47%, O 20%", "motion": "bends CHS₂O₄F₂ groups"}, {"frequency_cm-1": 107, "symmetry": "Bg", "relative_intensity": null, "raman_active": true, "kinetic_energy": "F 53%, K 18%", "motion": "bends CHS₂O₄F₂ groups"}, {"frequency_cm-1": 112, "symmetry": "Ag", "relative_intensity": null, "raman_active": true, "kinetic_energy": "F 36%, K 30%, O 27%"}, {"frequency_cm-1": 112, "symmetry": "Bu (⊥ b)", "relative_intensity": 2, "raman_active": false, "kinetic_energy": "K 43%, O 30%, F 20%"}, {"frequency_cm-1": 114, "symmetry": "Au (∥ b)", "relative_intensity": 0, "raman_active": false, "kinetic_energy": "K 42%, O 22%, F 20%"}, {"frequency_cm-1": 114, "symmetry": "Bg", "relative_intensity": null, "raman_active": true, "kinetic_energy": "K 44%, F 28%"}, {"frequency_cm-1": 117, "symmetry": "Au (∥ b)", "relative_intensity": 0, "raman_active": false, "kinetic_energy": "O 34%, F 32%, K 30%", "motion": "bends CHS₂O₄F₂ groups"}, {"frequency_cm-1": 118, "symmetry": "Ag", "relative_intensity": null, "raman_active": true, "kinetic_energy": "F 47%, K 22%, C 17%"}, {"frequency_cm-1": 119, "symmetry": "Bu (⊥ b)", "relative_intensity": 5, "raman_active": false, "kinetic_energy": "K 59%, F 20%"}, {"frequency_cm-1": 123, "symmetry": "Ag", "relative_intensity": null, "raman_active": true, "kinetic_energy": "K 44%, O 22%, F 21%"}, {"frequency_cm-1": 129, "symmetry": "Bu (⊥ b)", "relative_intensity": 5, "raman_active": false, "kinetic_energy": "K 59%, O 18%, F 16%"}, {"frequency_cm-1": 129, "symmetry": "Bg", "relative_intensity": null, "raman_active": true, "kinetic_energy": "O 33%, F 29%, K 27%"}, {"frequency_cm-1": 132, "symmetry": "Ag", "relative_intensity": null, "raman_active": true, "kinetic_energy": "K 65%"}, {"frequency_cm-1": 137, "symmetry": "Bu (⊥ b)", "relative_intensity": 1, "raman_active": false, "kinetic_energy": "K 74%"}, {"frequency_cm-1": 141, "symmetry": "Au (∥ b)", "relative_intensity": 0, "raman_active": false, "kinetic_energy": "K 88%"}, {"frequency_cm-1": 144, "symmetry": "Bg", "relative_intensity": null, "raman_active": true, "kinetic_energy": "K 68%, F 17%"}, {"frequency_cm-1": 146, "symmetry": "Ag", "relative_intensity": null, "raman_active": true, "kinetic_energy": "K 49%, F 21%, O 17%"}, {"frequency_cm-1": 150, "symmetry": "Au (∥ b)", "relative_intensity": 7, "raman_active": false, "kinetic_energy": "K 62%, O 19%"}, {"frequency_cm-1": 160, "symmetry": "Bg", "relative_intensity": null, "raman_active": true, "kinetic_energy": "K 86%"}, {"frequency_cm-1": 183, "symmetry": "Ag", "relative_intensity": null, "raman_active": true, "kinetic_energy": "O 76%", "motion": "bends CHS₂O₄F₂ groups"}, {"frequency_cm-1": 183, "symmetry": "Bu (⊥ b)", "relative_intensity": 0, "raman_active": false, "kinetic_energy": "O 76%", "motion": "bends CHS₂O₄F₂ groups"}, {"frequency_cm-1": 185, "symmetry": "Au (∥ b)", "relative_intensity": 0, "raman_active": false, "kinetic_energy": "O 76%", "motion": "bends CHS₂O₄F₂ groups"}, {"frequency_cm-1": 185, "symmetry": "Bg", "relative_intensity": null, "raman_active": true, "kinetic_energy": "O 75%", "motion": "bends CHS₂O₄F₂ groups"}, {"frequency_cm-1": 263, "symmetry": "Bu (⊥ b)", "relative_intensity": 0, "raman_active": false, "kinetic_energy": "F 57%, O 29%", "motion": "bends CHS₂O₄F₂ groups"}, {"frequency_cm-1": 265, "symmetry": "Au (∥ b)", "relative_intensity": 0, "raman_active": false, "kinetic_energy": "F 54%, O 32%", "motion": "bends CHS₂O₄F₂ groups"}, {"frequency_cm-1": 266, "symmetry": "Ag", "relative_intensity": null, "raman_active": true, "kinetic_energy": "F 60%, O 29%", "motion": "bends CHS₂O₄F₂ groups"}, {"frequency_cm-1": 268, "symmetry": "Bg", "relative_intensity": null, "raman_active": true, "kinetic_energy": "F 54%, O 33%", "motion": "bends CHS₂O₄F₂ groups"}, {"frequency_cm-1": 306, "symmetry": "Bg", "relative_intensity": null, "raman_active": true, "kinetic_energy": "O 78%", "motion": "bends CHS₂O₄F₂ groups"}, {"frequency_cm-1": 306, "symmetry": "Ag", "relative_intensity": null, "raman_active": true, "kinetic_energy": "O 79%", "motion": "bends CHS₂O₄F₂ groups"}, {"frequency_cm-1": 307, "symmetry": "Au (∥ b)", "relative_intensity": 0, "raman_active": false, "kinetic_energy": "O 78%", "motion": "bends CHS₂O₄F₂ groups"}, {"frequency_cm-1": 307, "symmetry": "Bu (⊥ b)", "relative_intensity": 0, "raman_active": false, "kinetic_energy": "O 79%", "motion": "bends CHS₂O₄F₂ groups"}, {"frequency_cm-1": 332, "symmetry": "Au (∥ b)", "relative_intensity": 0, "raman_active": false, "kinetic_energy": "O 78%", "motion": "bends CHS₂O₄F₂ groups"}, {"frequency_cm-1": 333, "symmetry": "Bg", "relative_intensity": null, "raman_active": true, "kinetic_energy": "O 76%", "motion": "bends CHS₂O₄F₂ groups"}, {"frequency_cm-1": 335, "symmetry": "Bu (⊥ b)", "relative_intensity": 0, "raman_active": false, "kinetic_energy": "O 79%", "motion": "bends CHS₂O₄F₂ groups"}, {"frequency_cm-1": 336, "symmetry": "Ag", "relative_intensity": null, "raman_active": true, "kinetic_energy": "O 77%", "motion": "bends CHS₂O₄F₂ groups"}, {"frequency_cm-1": 402, "symmetry": "Au (∥ b)", "relative_intensity": 2, "raman_active": false, "kinetic_energy": "O 32%, C 31%, F 24%", "motion": "bends CHS₂O₄F₂ groups"}, {"frequency_cm-1": 406, "symmetry": "Bu (⊥ b)", "relative_intensity": 1, "raman_active": false, "kinetic_energy": "C 34%, O 32%, F 22%", "motion": "bends CHS₂O₄F₂ groups"}, {"frequency_cm-1": 406, "symmetry": "Bg", "relative_intensity": null, "raman_active": true, "kinetic_energy": "C 34%, O 29%, F 25%", "motion": "bends CHS₂O₄F₂ groups"}, {"frequency_cm-1": 407, "symmetry": "Ag", "relative_intensity": null, "raman_active": true, "kinetic_energy": "C 35%, O 31%, F 23%", "motion": "bends CHS₂O₄F₂ groups"}, {"frequency_cm-1": 435, "symmetry": "Au (∥ b)", "relative_intensity": 0, "raman_active": false, "kinetic_energy": "O 56%, F 27%", "motion": "bends CHS₂O₄F₂ groups"}, {"frequency_cm-1": 435, "symmetry": "Bu (⊥ b)", "relative_intensity": 3, "raman_active": false, "kinetic_energy": "O 55%, F 27%", "motion": "bends CHS₂O₄F₂ groups"}, {"frequency_cm-1": 436, "symmetry": "Ag", "relative_intensity": null, "raman_active": true, "kinetic_energy": "O 54%, F 28%", "motion": "bends CHS₂O₄F₂ groups"}, {"frequency_cm-1": 436, "symmetry": "Bg", "relative_intensity": null, "raman_active": true, "kinetic_energy": "O 55%, F 27%", "motion": "bends CHS₂O₄F₂ groups"}, {"frequency_cm-1": 453, "symmetry": "Bu (⊥ b)", "relative_intensity": 2, "raman_active": false, "kinetic_energy": "O 47%, F 34%, S 18%", "motion": "bends CHS₂O₄F₂ groups"}, {"frequency_cm-1": 454, "symmetry": "Au (∥ b)", "relative_intensity": 0, "raman_active": false, "kinetic_energy": "O 48%, F 33%, S 18%", "motion": "bends CHS₂O₄F₂ groups"}, {"frequency_cm-1": 455, "symmetry": "Ag", "relative_intensity": null, "raman_active": true, "kinetic_energy": "O 46%, F 35%, S 18%", "motion": "bends CHS₂O₄F₂ groups"}, {"frequency_cm-1": 456, "symmetry": "Bg", "relative_intensity": null, "raman_active": true, "kinetic_energy": "O 47%, F 34%, S 18%", "motion": "bends CHS₂O₄F₂ groups"}, {"frequency_cm-1": 493, "symmetry": "Bu (⊥ b)", "relative_intensity": 3, "raman_active": false, "kinetic_energy": "O 58%, F 25%, S 17%", "motion": "bends CHS₂O₄F₂ groups"}, {"frequency_cm-1": 493, "symmetry": "Ag", "relative_intensity": null, "raman_active": true, "kinetic_energy": "O 58%, F 25%, S 16%", "motion": "bends CHS₂O₄F₂ groups"}, {"frequency_cm-1": 501, "symmetry": "Au (∥ b)", "relative_intensity": 0, "raman_active": false, "kinetic_energy": "O 58%, F 28%", "motion": "bends CHS₂O₄F₂ groups"}, {"frequency_cm-1": 502, "symmetry": "Bg", "relative_intensity": null, "raman_active": true, "kinetic_energy": "O 58%, F 28%", "motion": "bends CHS₂O₄F₂ groups"}, {"frequency_cm-1": 525, "symmetry": "Au (∥ b)", "relative_intensity": 5, "raman_active": false, "kinetic_energy": "O 33%, C 27%, F 24%", "motion": "bends CHS₂O₄F₂ groups"}, {"frequency_cm-1": 525, "symmetry": "Bg", "relative_intensity": null, "raman_active": true, "kinetic_energy": "O 35%, F 31%, C 21%", "motion": "bends CHS₂O₄F₂ groups"}, {"frequency_cm-1": 527, "symmetry": "Ag", "relative_intensity": null, "raman_active": true, "kinetic_energy": "O 36%, F 32%, C 20%", "motion": "bends CHS₂O₄F₂ groups"}, {"frequency_cm-1": 531, "symmetry": "Bu (⊥ b)", "relative_intensity": 1, "raman_active": false, "kinetic_energy": "O 35%, F 29%, C 24%", "motion": "bends CHS₂O₄F₂ groups"}, {"frequency_cm-1": 552, "symmetry": "Bu (⊥ b)", "relative_intensity": 44, "raman_active": false, "kinetic_energy": "O 50%, S 35%", "motion": "bends CHS₂O₄F₂ groups"}, {"frequency_cm-1": 553, "symmetry": "Au (∥ b)", "relative_intensity": 1, "raman_active": false, "kinetic_energy": "O 49%, S 36%", "motion": "bends CHS₂O₄F₂ groups"}, {"frequency_cm-1": 559, "symmetry": "Ag", "relative_intensity": null, "raman_active": true, "kinetic_energy": "O 49%, S 31%", "motion": "bends CHS₂O₄F₂ groups"}, {"frequency_cm-1": 561, "symmetry": "Bg", "relative_intensity": null, "raman_active": true, "kinetic_energy": "O 49%, S 31%", "motion": "bends CHS₂O₄F₂ groups"}, {"frequency_cm-1": 611, "symmetry": "Ag", "relative_intensity": null, "raman_active": true, "kinetic_energy": "O 35%, S 33%", "motion": "bends CHS₂O₄F₂ groups"}, {"frequency_cm-1": 613, "symmetry": "Bg", "relative_intensity": null, "raman_active": true, "kinetic_energy": "O 36%, S 34%, F 17%", "motion": "bends CHS₂O₄F₂ groups"}, {"frequency_cm-1": 615, "symmetry": "Au (∥ b)", "relative_intensity": 4, "raman_active": false, "kinetic_energy": "H 41%, C 21%, O 15%", "motion": "bends CHS₂O₄F₂ groups"}, {"frequency_cm-1": 616, "symmetry": "Bu (⊥ b)", "relative_intensity": 3, "raman_active": false, "kinetic_energy": "H 31%, C 20%, S 19%", "motion": "bends CHS₂O₄F₂ groups"}, {"frequency_cm-1": 620, "symmetry": "Ag", "relative_intensity": null, "raman_active": true, "kinetic_energy": "H 67%", "motion": "bends CHS₂O₄F₂ groups"}, {"frequency_cm-1": 620, "symmetry": "Bg", "relative_intensity": null, "raman_active": true, "kinetic_energy": "H 66%, C 15%", "motion": "bends CHS₂O₄F₂ groups"}, {"frequency_cm-1": 622, "symmetry": "Bu (⊥ b)", "relative_intensity": 5, "raman_active": false, "kinetic_energy": "H 35%, O 27%, S 23%", "motion": "bends CHS₂O₄F₂ groups"}, {"frequency_cm-1": 625, "symmetry": "Au (∥ b)", "relative_intensity": 0, "raman_active": false, "kinetic_energy": "O 29%, H 28%, S 23%", "motion": "bends CHS₂O₄F₂ groups"}, {"frequency_cm-1": 668, "symmetry": "Ag", "relative_intensity": null, "raman_active": true, "kinetic_energy": "S 47%, F 39%", "motion": "stretches S–F"}, {"frequency_cm-1": 670, "symmetry": "Au (∥ b)", "relative_intensity": 22, "raman_active": false, "kinetic_energy": "F 41%, S 39%", "motion": "stretches S–F"}, {"frequency_cm-1": 672, "symmetry": "Bg", "relative_intensity": null, "raman_active": true, "kinetic_energy": "S 46%, F 38%", "motion": "stretches S–F"}, {"frequency_cm-1": 675, "symmetry": "Bu (⊥ b)", "relative_intensity": 20, "raman_active": false, "kinetic_energy": "F 42%, S 37%", "motion": "stretches S–F"}, {"frequency_cm-1": 718, "symmetry": "Au (∥ b)", "relative_intensity": 64, "raman_active": false, "kinetic_energy": "F 41%, S 41%", "motion": "stretches S–F"}, {"frequency_cm-1": 752, "symmetry": "Ag", "relative_intensity": null, "raman_active": true, "kinetic_energy": "S 38%, F 35%", "motion": "stretches S–F"}, {"frequency_cm-1": 755, "symmetry": "Bg", "relative_intensity": null, "raman_active": true, "kinetic_energy": "S 37%, F 33%", "motion": "stretches S–F"}, {"frequency_cm-1": 782, "symmetry": "Bu (⊥ b)", "relative_intensity": 6, "raman_active": false, "kinetic_energy": "F 34%, S 31%", "motion": "stretches S–F"}, {"frequency_cm-1": 870, "symmetry": "Au (∥ b)", "relative_intensity": 9, "raman_active": false, "kinetic_energy": "C 46%, S 25%, O 18%", "motion": "stretches C–S symmetrically"}, {"frequency_cm-1": 872, "symmetry": "Ag", "relative_intensity": null, "raman_active": true, "kinetic_energy": "C 46%, S 28%, O 16%", "motion": "stretches C–S symmetrically"}, {"frequency_cm-1": 873, "symmetry": "Bg", "relative_intensity": null, "raman_active": true, "kinetic_energy": "C 46%, S 29%, O 16%", "motion": "stretches C–S symmetrically"}, {"frequency_cm-1": 880, "symmetry": "Bu (⊥ b)", "relative_intensity": 8, "raman_active": false, "kinetic_energy": "C 41%, S 35%", "motion": "stretches C–S symmetrically"}, {"frequency_cm-1": 1009, "symmetry": "Ag", "relative_intensity": null, "raman_active": true, "kinetic_energy": "C 45%, H 37%", "motion": "stretches C–S antisymmetrically"}, {"frequency_cm-1": 1011, "symmetry": "Bu (⊥ b)", "relative_intensity": 35, "raman_active": false, "kinetic_energy": "C 47%, H 36%", "motion": "stretches C–S antisymmetrically"}, {"frequency_cm-1": 1013, "symmetry": "Bg", "relative_intensity": null, "raman_active": true, "kinetic_energy": "C 44%, H 37%", "motion": "stretches C–S antisymmetrically"}, {"frequency_cm-1": 1014, "symmetry": "Au (∥ b)", "relative_intensity": 0, "raman_active": false, "kinetic_energy": "C 46%, H 35%", "motion": "stretches C–S antisymmetrically"}, {"frequency_cm-1": 1140, "symmetry": "Ag", "relative_intensity": null, "raman_active": true, "kinetic_energy": "O 71%, S 24%", "motion": "stretches S–O symmetrically"}, {"frequency_cm-1": 1142, "symmetry": "Bu (⊥ b)", "relative_intensity": 57, "raman_active": false, "kinetic_energy": "O 71%, S 24%", "motion": "stretches S–O symmetrically"}, {"frequency_cm-1": 1153, "symmetry": "Bg", "relative_intensity": null, "raman_active": true, "kinetic_energy": "O 66%, S 25%", "motion": "stretches S–O symmetrically"}, {"frequency_cm-1": 1155, "symmetry": "Au (∥ b)", "relative_intensity": 0, "raman_active": false, "kinetic_energy": "O 66%, S 25%", "motion": "stretches S–O symmetrically"}, {"frequency_cm-1": 1203, "symmetry": "Ag", "relative_intensity": null, "raman_active": true, "kinetic_energy": "O 67%, S 31%", "motion": "stretches S–O symmetrically"}, {"frequency_cm-1": 1203, "symmetry": "Au (∥ b)", "relative_intensity": 19, "raman_active": false, "kinetic_energy": "O 66%, S 31%", "motion": "stretches S–O symmetrically"}, {"frequency_cm-1": 1207, "symmetry": "Bg", "relative_intensity": null, "raman_active": true, "kinetic_energy": "O 67%, S 31%", "motion": "stretches S–O symmetrically"}, {"frequency_cm-1": 1212, "symmetry": "Bu (⊥ b)", "relative_intensity": 6, "raman_active": false, "kinetic_energy": "O 66%, S 31%", "motion": "stretches S–O symmetrically"}, {"frequency_cm-1": 1265, "symmetry": "Bu (⊥ b)", "relative_intensity": 20, "raman_active": false, "kinetic_energy": "H 49%, C 37%"}, {"frequency_cm-1": 1267, "symmetry": "Au (∥ b)", "relative_intensity": 0, "raman_active": false, "kinetic_energy": "H 46%, C 37%"}, {"frequency_cm-1": 1267, "symmetry": "Ag", "relative_intensity": null, "raman_active": true, "kinetic_energy": "H 46%, C 37%"}, {"frequency_cm-1": 1270, "symmetry": "Bg", "relative_intensity": null, "raman_active": true, "kinetic_energy": "H 43%, C 37%"}, {"frequency_cm-1": 1346, "symmetry": "Bu (⊥ b)", "relative_intensity": 29, "raman_active": false, "kinetic_energy": "O 49%, S 43%", "motion": "stretches S–O antisymmetrically"}, {"frequency_cm-1": 1348, "symmetry": "Ag", "relative_intensity": null, "raman_active": true, "kinetic_energy": "O 47%, S 43%", "motion": "stretches S–O antisymmetrically"}, {"frequency_cm-1": 1352, "symmetry": "Au (∥ b)", "relative_intensity": 0, "raman_active": false, "kinetic_energy": "O 50%, S 44%", "motion": "stretches S–O antisymmetrically"}, {"frequency_cm-1": 1353, "symmetry": "Bg", "relative_intensity": null, "raman_active": true, "kinetic_energy": "O 50%, S 44%", "motion": "stretches S–O antisymmetrically"}, {"frequency_cm-1": 1357, "symmetry": "Au (∥ b)", "relative_intensity": 0, "raman_active": false, "kinetic_energy": "O 53%, S 46%", "motion": "stretches S–O antisymmetrically"}, {"frequency_cm-1": 1360, "symmetry": "Bg", "relative_intensity": null, "raman_active": true, "kinetic_energy": "O 50%, S 45%", "motion": "stretches S–O antisymmetrically"}, {"frequency_cm-1": 1363, "symmetry": "Bu (⊥ b)", "relative_intensity": 100, "raman_active": false, "kinetic_energy": "O 53%, S 46%", "motion": "stretches S–O antisymmetrically"}, {"frequency_cm-1": 1364, "symmetry": "Ag", "relative_intensity": null, "raman_active": true, "kinetic_energy": "O 53%, S 46%", "motion": "stretches S–O antisymmetrically"}, {"frequency_cm-1": 3183, "symmetry": "Ag", "relative_intensity": null, "raman_active": true, "kinetic_energy": "H 92%", "motion": "stretches C–H"}, {"frequency_cm-1": 3183, "symmetry": "Bg", "relative_intensity": null, "raman_active": true, "kinetic_energy": "H 92%", "motion": "stretches C–H"}, {"frequency_cm-1": 3184, "symmetry": "Au (∥ b)", "relative_intensity": 0, "raman_active": false, "kinetic_energy": "H 92%", "motion": "stretches C–H"}, {"frequency_cm-1": 3184, "symmetry": "Bu (⊥ b)", "relative_intensity": 25, "raman_active": false, "kinetic_energy": "H 92%", "motion": "stretches C–H"}]}, "structure": {"cell": {"a": 5.441, "b": 14.097, "c": 7.778, "beta": 95.03}, "sites": [["K", "4e", 0.2361, 0.2037, 0.356], ["H", "4e", 0.4331, 0.0989, 0.7619], ["C", "4e", 0.377, 0.6204, 0.7079], ["S", "4e", 0.1921, 0.5992, 0.8607], ["S", "4e", 0.2866, 0.6292, 0.4994], ["O", "4e", 0.0539, 0.1355, 0.6747], ["O", "4e", 0.0467, 0.6705, 0.4631], ["O", "4e", 0.3188, 0.6145, 0.028], ["O", "4e", 0.4901, 0.664, 0.4119], ["F", "4e", 0.1467, 0.0143, 0.3587], ["F", "4e", 0.2476, 0.5238, 0.4264]], "relaxed_in": "r²SCAN+rVV10", "starting_structure": "a measured one from the Crystallography Open Database"}, "ground_state": {"method": "r²SCAN+rVV10", "program": "dft", "energy_above_hull_meV_per_atom": 287, "magnetic_order": "none"}, "notes_on_the_results": {"notes": ["The Born charges, as means over directions and each element's atoms, are 1.30 for K, 0.23 for H, −1.20 for C, 3.17 for S, −1.17 for O and −1.00 for F. A line's dipole needn't follow from the mean Born charges, since their principal values run from −0.05 to 0.46 for H, from −1.92 to −0.75 for C, from 2.68 to 4.05 for S, from −2.02 to −0.70 for O and from −1.99 to −0.43 for F.", "The remaining notes are on the crystal's structure and ground state.", "Its volume ends 6% smaller than in the measured structure from which it began."]}, "run_times": {"this_property": ["r²SCAN+rVV10 finite-difference Γ-point phonons with their ground state (44 atoms, 24 k-points): 22 min on 16 vCPUs (Intel Xeon).", "r²SCAN DFPT permittivity and Born charges with their ground state (44 atoms, 24 k-points, further k-points of its own for the field's response): 40 s on 16 vCPUs (Intel Xeon).", "Together these used 6.2 vCPU-hours."]}}